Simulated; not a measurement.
{"series": "Guests making the same hops into vacancies of amorphous TiN, in which only the guest changes", "guest": "Re", "host": "amorphous TiN", "what": "One Re atom on a site of Ti, hopping into a vacancy of that site's element beside it. A real glass needn't diffuse by vacancies, which can close up, above all when it's warm.", "method": "Plane-wave PAW DFT in our DFT code, in neutral cells at the host's own lattice, with a Gaussian smearing of 0.1 eV and no vibrational terms. r²SCAN relaxed the atoms to about 0.025 eV/Å, and ran climbing-image elastic bands to 0.06, at the one k-point (¼, ¼, ¼) and without the program's default test that a top has only one unstable direction. Its energies are single points with a search for lower electronic states, on a shifted 2×2×2 mesh, with a smooth cutoff centred on 510 eV, and are extrapolated to no smearing. PBEsol and RPBE have the same structures, scaled to the host's volume in that functional, with no relaxation or search of their own, so a very low barrier can come out negative. They start from r²SCAN's state, or for a foreign guest from V to Ni afresh, with a moment on it.", "search": "The learned potential PET-MAD-S 1.6 tried 16 random vacancies, each with up to three of its nearest like atoms. 15 stayed open at both ends of a hop with a barrier, and each took its easiest such hop. r²SCAN ran 8 of them for the host's own atom, and these are among those that it confirmed. So they aren't a fair sample of all its sites, and probably favour that atom over a guest. A guest starts from that atom's band. The potential also relaxed three bowed paths for it, and r²SCAN ran the lowest that went another way, if that was about as low. Other neighbours' hops, and the vacancy's way back round the guest, weren't tried.", "definitions": "The substitution energy is that of exchanging a host atom for the guest, with both elements as reservoirs. It and the binding count from any lower state to which the host relaxed once its atom was put back (host_settled_by_eV). A vacancy's formation energy is against its own element too. The binding is positive where the guest makes the vacancy cheaper to form. The barrier is the path's top over its start. The activation over the host's own atom is the guest's barrier, less that atom's on the same hop and less the binding. An element's reference is its crystal, relaxed in each functional: hexagonal close-packed Re; hexagonal close-packed Ti. A rate is (kT/h) exp(−barrier/kT), with that prefactor assumed, for a guest that is already at the start. It ignores the hop back, and so is no rate of diffusion. Neighbours lie within 0.45 Å of the sum of the two covalent radii. Charges and volumes are Bader's, and are null where the program warned of unstable basins at or beside the guest, and for Be, whose charges proved erratic. Moments are Hirshfeld's, and in a host that is otherwise no magnet a small one on the cell alone may be an artefact. atoms_near lists those within 3.6 Å of the guest, by their x, y and z from it in Å. band is at the one k-point, and gives each image's distance of the guest from its start in Å, and its energy in eV. Of the other bands, an unfinished one was usually stopped as too high, so its top is no saddle, and one to no well ends under 0.05 eV below its top. band's_warnings are the program's own codes. estimated_change_at_a_relaxed_volume_eV comes from the pressures and the bulk modulus, and isn't included in any value.", "lab_check": "This sort of host hasn't been checked. In metallic glasses, changes between guests in the main method's mean activation over the host's own atom missed those in measured activation energies of diffusion by 105% of their size.", "known_errors": "Sites differ, and one guest's barriers in one host scatter by a median 60% of their mean. A missed path leaves a barrier too high. Twice as many bowed paths from another seed moved 48 barriers by a mean of 0.000 eV (0.0% of their mean size). Going from the one k-point to the mesh moved 1309 barriers of voids and vacancies by a mean of 0.05 eV (5% of their mean size), and a 3×3×3 mesh then moved 16 voids' barriers by a mean of 0.02 eV (1% of their mean size). VASP's r²SCAN, on the same structures, differed from 23 barriers by a mean of 0.005 eV (0.5% of their mean size). The test of a top's order left 13 voids' barriers unchanged, 12 of them in metallic glasses. Three more, in trial cells of nitrides, gave no comparison, as the repeat found a lower start. No larger cell was tried.", "the_host": {"cells": "2 periodic cells with no surface, chosen from four or five for a low energy and no strong Bragg peak, though so small a cell can be partly ordered or demixed. Learned potentials quenched them from the melt (PET-MAD-S 1.6 at about 700 and 2000 K/ps), with springs to keep hot anions from pairing. The learned PET-MAD-S 1.6 annealed each briefly and kept whichever of 340 or more local disturbances, swaps of unlike atoms among them, lowered it, and r²SCAN relaxed it to about zero stress. Such a glass can still settle further, and a deposited film can be more porous, less pure or crystalline.", "atoms_in_a_cell": {"N": 60, "Ti": 60}, "in_r²SCAN_without_spin": {"density_g_cm3": 4.77, "one_cell's_rough_bulk_modulus_GPa": 200, "states_at_the_Fermi_level_per_eV_and_atom": 0.4, "mean_Bader_charges_e": {"N": -1.73, "Ti": 1.73}}}, "over_the_hops": {"on_Ti_sites": {"substitution_energy_eV": {"count": 4, "mean": {"r²SCAN": 3.41, "PBEsol": 3.29, "RPBE": 3.19}, "r²SCAN's_range": [3.0, 4.07], "r²SCAN's_standard_error": 0.23, "methods'_agreement_beyond_0.05_eV": {"on_each_member's_sign": {"agree": 4, "disagree": 0}, "on_each_pair's_order": {"agree": 5, "disagree": 0, "too_close_to_tell": 1}}}, "binding_to_the_vacancy_eV": {"count": 3, "mean": {"r²SCAN": -0.01, "PBEsol": 0.02, "RPBE": 0.02}, "r²SCAN's_range": [-0.33, 0.23], "r²SCAN's_standard_error": 0.17, "methods'_agreement_beyond_0.05_eV": {"on_each_member's_sign": {"agree": 2, "disagree": 0, "too_close_to_tell": 1}, "on_each_pair's_order": {"agree": 3, "disagree": 0}}}, "barrier_eV": {"count": 4, "mean": {"r²SCAN": 1.51, "PBEsol": 1.52, "RPBE": 1.39}, "r²SCAN's_range": [0.86, 1.99], "r²SCAN's_standard_error": 0.25, "methods'_agreement_beyond_0.05_eV": {"on_each_member's_sign": {"agree": 4, "disagree": 0}, "on_each_pair's_order": {"agree": 6, "disagree": 0}}}, "activation_over_the_host's_own_atom_eV": {"count": 3, "mean": {"r²SCAN": 0.37, "PBEsol": 0.37, "RPBE": 0.39}, "r²SCAN's_range": [-0.31, 0.88], "r²SCAN's_standard_error": 0.35, "methods'_agreement_beyond_0.05_eV": {"on_each_member's_sign": {"agree": 3, "disagree": 0}, "on_each_pair's_order": {"agree": 3, "disagree": 0}}}}}, "hops": [{"hop": 1, "cell": 1, "between_sites_of": "Ti", "barrier_eV": {"r²SCAN": 0.86, "PBEsol": 1.11, "RPBE": 0.79}, "end_over_start_eV": {"r²SCAN": -0.35, "PBEsol": -0.06, "RPBE": -0.25}, "substitution_energy_eV": {"r²SCAN": 4.07, "PBEsol": 3.8, "RPBE": 3.77}, "binding_to_the_vacancy_eV": {"r²SCAN": 0.23, "PBEsol": 0.27, "RPBE": 0.23}, "activation_over_the_host's_own_atom_eV": {"r²SCAN": -0.31, "PBEsol": -0.1, "RPBE": -0.25}, "barrier_of_the_host's_own_atom_eV": {"r²SCAN": 0.94, "PBEsol": 0.95, "RPBE": 0.81}, "log10_of_the_hop's_rate_per_s": {"100 °C": {"r²SCAN": 1.3, "PBEsol": -2.1, "RPBE": 2.2, "spread": 4.3}, "400 °C": {"r²SCAN": 6.7, "PBEsol": 4.9, "RPBE": 7.2, "spread": 2.3}}, "in_r²SCAN": {"with_no_vacancy": {"distance_from_the_site_Å": 0.2, "neighbours": {"N": {"count": 6, "shortest_Å": 2.01, "mean_Å": 2.15}, "Ti": {"count": 8, "shortest_Å": 2.54, "mean_Å": 2.98}}, "charge_e": 1.38, "volume_Å³": 13.8, "moment_μB": 0.0}, "at_the_start": {"neighbours": {"N": {"count": 5, "shortest_Å": 2.01, "mean_Å": 2.08}, "Ti": {"count": 6, "shortest_Å": 2.66, "mean_Å": 2.88}}, "charge_e": 1.36, "volume_Å³": 14.4, "moment_μB": 0.0, "atoms_near": "N -2.00 0.16 -0.03; N 1.23 -0.17 -1.60; N 1.45 -0.35 1.40; N -0.58 -2.06 0.25; N 0.17 2.15 -0.28; Ti 0.18 -2.06 -1.67; Ti -1.59 1.96 0.85; Ti 1.18 -2.39 1.10; Ti 2.86 -0.46 -0.14; Ti 0.30 0.01 3.07; Ti -2.38 -1.88 -0.61; N -0.25 1.85 2.51; N 2.34 -2.40 -0.54"}, "at_the_top": {"neighbours": {"N": {"count": 4, "shortest_Å": 1.94, "mean_Å": 2.12}, "Ti": {"count": 7, "shortest_Å": 2.68, "mean_Å": 3.0}}, "charge_e": 0.89, "volume_Å³": 17.6, "moment_μB": 0.0}, "moving_most_across_the_top": "the guest", "at_the_end": {"neighbours": {"N": {"count": 4, "shortest_Å": 2.03, "mean_Å": 2.22}, "Ti": {"count": 9, "shortest_Å": 2.55, "mean_Å": 2.96}}, "charge_e": 0.16, "volume_Å³": 18.5, "moment_μB": 0.0}, "jump_Å": 2.9, "neighbours_left_behind": 8, "other_atoms_that_moved_over_1_Å": [], "band": [[0.0, 0.0], [0.6, 0.64], [1.1, 0.8], [1.7, 0.06], [2.0, -0.19], [2.8, -0.48], [2.9, -0.36]], "band's_warnings": ["neb_end_point"], "moved_with_spin": false, "rise_in_the_cell's_pressure_from_start_to_top_GPa": 0.66, "estimated_change_at_a_relaxed_volume_eV": {"barrier": 0.0}}}, {"hop": 2, "cell": 1, "between_sites_of": "Ti", "barrier_eV": {"r²SCAN": 1.99, "PBEsol": 1.82, "RPBE": 1.77}, "end_over_start_eV": {"r²SCAN": 0.18, "PBEsol": -0.06, "RPBE": 0.02}, "substitution_energy_eV": {"r²SCAN": 3.0, "PBEsol": 3.08, "RPBE": 2.8}, "binding_to_the_vacancy_eV": {"r²SCAN": 0.07, "PBEsol": -0.02, "RPBE": 0.06}, "activation_over_the_host's_own_atom_eV": {"r²SCAN": 0.88, "PBEsol": 0.69, "RPBE": 0.91}, "barrier_of_the_host's_own_atom_eV": {"r²SCAN": 1.05, "PBEsol": 1.15, "RPBE": 0.8}, "vacancy's_formation_energy_with_no_guest_eV": {"r²SCAN": 2.95, "PBEsol": 3.41, "RPBE": 2.58}, "log10_of_the_hop's_rate_per_s": {"100 °C": {"r²SCAN": -14.0, "PBEsol": -11.6, "RPBE": -11.0, "spread": 3.0}, "400 °C": {"r²SCAN": -1.8, "PBEsol": -0.4, "RPBE": -0.1, "spread": 1.7}}, "in_r²SCAN": {"with_no_vacancy": {"distance_from_the_site_Å": 0.6, "neighbours": {"N": {"count": 3, "shortest_Å": 2.05, "mean_Å": 2.07}, "Ti": {"count": 10, "shortest_Å": 2.46, "mean_Å": 2.98}}, "charge_e": 0.11, "volume_Å³": 19.3, "moment_μB": 0.0}, "at_the_start": {"neighbours": {"N": {"count": 3, "shortest_Å": 2.02, "mean_Å": 2.06}, "Ti": {"count": 9, "shortest_Å": 2.45, "mean_Å": 2.94}}, "charge_e": 0.09, "volume_Å³": 19.9, "moment_μB": 0.0, "atoms_near": "N 0.56 1.62 -1.07; N 0.03 -1.49 1.44; N -0.86 -0.94 -1.66; Ti 1.99 -1.33 0.52; Ti -1.15 -2.44 -0.18; Ti 1.73 2.02 0.95; Ti 2.41 0.71 -1.44; Ti -0.21 0.65 -2.85; Ti 0.74 -2.08 -2.20; N -2.83 -1.18 0.58; Ti -1.23 1.63 2.40; Ti 0.99 -0.41 2.98; Ti -1.87 -1.28 2.24; N -2.38 1.97 0.81; N 3.39 0.13 0.18; N 0.87 1.72 2.97; N 1.62 -0.53 -3.16"}, "at_the_top": {"neighbours": {"N": {"count": 3, "shortest_Å": 1.85, "mean_Å": 2.01}, "Ti": {"count": 6, "shortest_Å": 2.7, "mean_Å": 3.09}}, "charge_e": 0.87, "volume_Å³": 20.6, "moment_μB": 0.2, "cell's_moment_μB": 0.3}, "moving_most_across_the_top": "the guest", "at_the_end": {"neighbours": {"N": {"count": 5, "shortest_Å": 2.07, "mean_Å": 2.18}, "Ti": {"count": 8, "shortest_Å": 2.63, "mean_Å": 2.94}}, "charge_e": 0.81, "volume_Å³": 17.0, "moment_μB": 0.0}, "jump_Å": 3.44, "neighbours_left_behind": 10, "other_atoms_that_moved_over_1_Å": [], "band": [[0.0, 0.0], [0.6, 0.71], [1.3, 0.48], [1.7, 1.24], [2.0, 1.55], [2.2, 2.11], [2.9, 1.01], [3.4, 0.3]], "moved_with_spin": false, "rise_in_the_cell's_pressure_from_start_to_top_GPa": 0.31, "estimated_change_at_a_relaxed_volume_eV": {"barrier": -0.01}}}, {"hop": 3, "cell": 2, "between_sites_of": "Ti", "no_binding": "Beside the vacancy the guest led to an arrangement that is lower for the host's own atom too, and that gain would count as binding.", "barrier_eV": {"r²SCAN": 1.81, "PBEsol": 1.65, "RPBE": 1.68}, "end_over_start_eV": {"r²SCAN": 0.3, "PBEsol": 0.22, "RPBE": 0.17}, "substitution_energy_eV": {"r²SCAN": 3.32, "PBEsol": 3.21, "RPBE": 3.11}, "barrier_of_the_host's_own_atom_eV": {"r²SCAN": 2.2, "PBEsol": 2.25, "RPBE": 1.92}, "vacancy's_formation_energy_with_no_guest_eV": {"r²SCAN": 2.98, "PBEsol": 3.53, "RPBE": 2.64}, "log10_of_the_hop's_rate_per_s": {"100 °C": {"r²SCAN": -11.6, "PBEsol": -9.3, "RPBE": -9.8, "spread": 2.3}, "400 °C": {"r²SCAN": -0.4, "PBEsol": 0.8, "RPBE": 0.6, "spread": 1.2}}, "in_r²SCAN": {"with_no_vacancy": {"distance_from_the_site_Å": 0.2, "neighbours": {"N": {"count": 5, "shortest_Å": 1.99, "mean_Å": 2.13}, "Ti": {"count": 10, "shortest_Å": 2.64, "mean_Å": 3.05}}, "charge_e": 0.84, "volume_Å³": 15.9, "moment_μB": 0.0}, "at_the_start": {"neighbours": {"N": {"count": 5, "shortest_Å": 2.0, "mean_Å": 2.09}, "Ti": {"count": 10, "shortest_Å": 2.93, "mean_Å": 3.11}}, "charge_e": 1.17, "volume_Å³": 15.2, "moment_μB": 0.0, "atoms_near": "N 1.35 1.36 -0.58; N -0.61 1.07 1.65; N 0.34 -1.83 0.89; N -0.62 0.28 -2.00; N -2.06 -0.75 0.22; Ti 2.16 -1.42 1.38; Ti -0.21 2.85 0.84; Ti 2.39 1.34 1.20; Ti -0.17 2.35 -1.89; Ti 1.09 -2.68 -0.89; Ti 2.68 -0.04 -1.54; Ti -1.43 -2.76 0.48; N -0.81 -2.56 -1.68; Ti 0.03 -1.24 -2.95; Ti -2.58 0.99 1.75; Ti -2.75 -1.26 -1.65; Ti 0.47 1.24 3.30"}, "at_the_top": {"neighbours": {"N": {"count": 4, "shortest_Å": 1.97, "mean_Å": 2.05}, "Ti": {"count": 8, "shortest_Å": 2.82, "mean_Å": 3.05}}, "charge_e": 1.0, "volume_Å³": 17.8, "moment_μB": 0.0}, "moving_most_across_the_top": "the guest", "at_the_end": {"neighbours": {"N": {"count": 6, "shortest_Å": 1.95, "mean_Å": 2.13}, "Ti": {"count": 9, "shortest_Å": 2.7, "mean_Å": 3.03}}, "charge_e": 1.54, "volume_Å³": 12.6, "moment_μB": 0.0, "cell's_moment_μB": 0.3}, "jump_Å": 2.5, "neighbours_left_behind": 9, "other_atoms_that_moved_over_1_Å": [], "band": [[0.0, 0.0], [0.1, 0.61], [0.1, 0.5], [0.9, 1.37], [1.7, 1.13], [1.9, 1.81], [2.6, 0.4], [2.5, 0.24]], "moved_with_spin": false, "rise_in_the_cell's_pressure_from_start_to_top_GPa": 0.45, "estimated_change_at_a_relaxed_volume_eV": {"barrier": 0.0}}}, {"hop": 4, "cell": 2, "between_sites_of": "Ti", "barrier_eV": {"r²SCAN": 1.37, "PBEsol": 1.53, "RPBE": 1.33}, "end_over_start_eV": {"r²SCAN": -0.52, "PBEsol": -0.34, "RPBE": -0.43}, "substitution_energy_eV": {"r²SCAN": 3.26, "PBEsol": 3.06, "RPBE": 3.06}, "binding_to_the_vacancy_eV": {"r²SCAN": -0.33, "PBEsol": -0.2, "RPBE": -0.22}, "activation_over_the_host's_own_atom_eV": {"r²SCAN": 0.54, "PBEsol": 0.52, "RPBE": 0.5}, "barrier_of_the_host's_own_atom_eV": {"r²SCAN": 1.16, "PBEsol": 1.21, "RPBE": 1.05}, "vacancy's_formation_energy_with_no_guest_eV": {"r²SCAN": 2.35, "PBEsol": 2.69, "RPBE": 1.91}, "log10_of_the_hop's_rate_per_s": {"100 °C": {"r²SCAN": -5.6, "PBEsol": -7.8, "RPBE": -5.0, "spread": 2.8}, "400 °C": {"r²SCAN": 2.9, "PBEsol": 1.7, "RPBE": 3.2, "spread": 1.5}}, "in_r²SCAN": {"with_no_vacancy": {"distance_from_the_site_Å": 0.2, "neighbours": {"N": {"count": 4, "shortest_Å": 1.97, "mean_Å": 2.01}, "Ti": {"count": 8, "shortest_Å": 2.58, "mean_Å": 2.96}}, "charge_e": 0.83, "volume_Å³": 17.4, "moment_μB": 0.0}, "at_the_start": {"neighbours": {"N": {"count": 4, "shortest_Å": 1.9, "mean_Å": 1.96}, "Ti": {"count": 8, "shortest_Å": 2.76, "mean_Å": 3.04}}, "charge_e": 1.2, "volume_Å³": 16.8, "moment_μB": 0.0, "cell's_moment_μB": 0.9, "atoms_near": "N -1.03 1.59 0.11; N -0.13 -0.39 1.89; N 1.77 0.04 -0.87; N -0.68 -1.11 -1.55; Ti -1.20 1.26 2.15; Ti 0.75 2.72 0.47; Ti 1.30 -1.42 -2.12; Ti -0.93 -2.16 1.85; Ti 2.92 0.51 0.69; Ti -0.62 -3.00 -0.88; Ti -2.84 -1.32 -0.94; Ti 1.72 1.45 -2.42; N 2.49 -0.02 2.48"}, "at_the_top": {"neighbours": {"N": {"count": 4, "shortest_Å": 1.9, "mean_Å": 2.0}, "Ti": {"count": 9, "shortest_Å": 2.53, "mean_Å": 3.17}}, "charge_e": 1.23, "volume_Å³": 16.5, "moment_μB": 0.0, "cell's_moment_μB": 0.9, "atoms_near": "N -0.78 1.39 1.03; N -0.88 -1.63 -0.49; N 1.89 -0.67 0.17; N 0.20 0.56 -2.08; Ti 2.00 0.86 -1.30; Ti -0.48 2.38 -1.41; Ti 0.89 2.40 1.53; Ti 2.06 -2.16 -1.20; N 1.38 2.88 -0.44; Ti -1.06 0.87 2.99; N -2.50 -0.50 -2.16; Ti 2.93 0.00 1.71; Ti -2.82 -1.90 0.17; Ti -1.22 -2.13 -2.40; Ti -0.49 -3.44 0.21"}, "moving_most_across_the_top": "the guest", "at_the_end": {"neighbours": {"N": {"count": 5, "shortest_Å": 2.01, "mean_Å": 2.15}, "Ti": {"count": 8, "shortest_Å": 2.65, "mean_Å": 3.04}}, "charge_e": 0.88, "volume_Å³": 16.6, "moment_μB": 0.0, "cell's_moment_μB": 0.3}, "jump_Å": 2.45, "neighbours_left_behind": 8, "other_atoms_that_moved_over_1_Å": [], "band": [[0.0, 0.0], [0.0, 0.08], [0.1, 0.32], [0.5, 0.9], [0.8, 1.05], [1.2, 1.35], [1.5, 0.78], [1.8, 0.32], [2.4, -0.29], [2.5, -0.58]], "moved_with_spin": false, "rise_in_the_cell's_pressure_from_start_to_top_GPa": 0.78, "estimated_change_at_a_relaxed_volume_eV": {"barrier": 0.0}}}], "run_times": ["r²SCAN relaxations and elastic bands in our DFT code, for a hop into a vacancy, 4 runs (119 atoms): 20 to 43 s each on one H200.", "searches for lower electronic states, and single points in r²SCAN, PBEsol and RPBE, in our DFT code, 6 runs (119 to 120 atoms): 33 to 145 s each on one H200.", "a search for paths on the learned potential PET-MAD-S 1.6, 4 runs (119 atoms): 615 to 711 s each on 4 vCPUs (AMD EPYC, Intel Xeon).", "r²SCAN relaxations and elastic bands in our DFT code, for a hop into a vacancy, 4 runs (119 atoms): 37 to 100 s each on one H100.", "searches for lower electronic states, and single points in r²SCAN, PBEsol and RPBE, in our DFT code, 8 runs (119 to 120 atoms): 37 to 159 s each on one H100.", "r²SCAN relaxations in our DFT code, of a guest on the host's site, 4 runs (120 atoms): 104 to 433 s each on 8 vCPUs (AMD EPYC, Intel Xeon).", "r²SCAN relaxation of an element's crystal in our DFT code, 2 runs (2 atoms): 12 to 13 s each on 8 vCPUs (AMD EPYC).", "PBEsol relaxation of an element's crystal in our DFT code, 2 runs (2 atoms): 8 to 9 s each on 8 vCPUs (AMD EPYC).", "RPBE relaxation of an element's crystal in our DFT code, 2 runs (2 atoms): 8 to 10 s each on 8 vCPUs (AMD EPYC)."]}